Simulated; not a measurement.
{"formula": "PdPtS2", "space_group": "Pmna", "property": "elastic stiffness", "method": {"name": "r²SCAN, from the stresses under strains of about 1% with the atoms relaxed, at 0 K", "program": "dft", "known_error": "In our tests of r²SCAN on semiconductors and insulators without moments, the bulk modulus was typically 6% from the measured one (167 crystals), and the shear modulus 4%, mostly too high (57). The strained cells have tetrahedra with Blöchl's correction."}, "notes": ["The constants are the independent ones, in Voigt's notation, with x along a and y in the plane of a and b.", "The first three moduli are a polycrystal's, as Hill's means of Reuss's and Voigt's bounds, and they give the sound speeds and the Debye temperature. The hydrostatic bulk modulus is a single crystal's, in the limit of zero pressure. The minimum conductivity is Cahill's estimate of what vibrations alone would carry in the same solid fully disordered, at high temperature, and isn't the crystal's.", "An elastically stable crystal can still have unstable vibrations.", "The values leave out spin–orbit coupling.", "The remaining notes are on the crystal's structure and ground state.", "The ground state's two gaps alone don't show whether spin–orbit coupling has inverted the bands."], "caution": "Some of these results are doubtful; see the notes after them.", "structure": {"cell": {"a": 6.145, "b": 4.956, "c": 4.927}, "sites": [["Pd", "2a", 0, 0, 0], ["Pt", "2c", 0.5, 0.5, 0], ["S", "4g", 0.25, 0.252, 0.25]], "relaxed_in": "r²SCAN", "starting_structure": "a calculated one, made by putting other elements into a structure from the Materials Project or the Crystallography Open Database and relaxing it with the learned potential PET-OMat"}, "values": {"bulk_modulus_GPa": 126, "shear_modulus_GPa": 28.5, "young_modulus_GPa": 79.6, "poisson_ratio": 0.39, "elastically_stable": true, "elastic_constants_GPa": {"C11": 284, "C12": 113, "C13": 113, "C22": 129, "C23": 107, "C33": 127, "C44": 65.8, "C55": 21.1, "C66": 20.2}, "density_g_per_cm3": 8.09, "hydrostatic_bulk_modulus_GPa": 117, "bulk_modulus_bounds_GPa": [117, 134], "shear_modulus_bounds_GPa": [21.9, 35.1], "universal_anisotropy_index": 3.2, "bulk_over_shear_modulus": 4.41, "young_moduli_along_x_y_z_GPa": [175, 36.7, 36.0], "linear_compressibilities_along_x_y_z_per_TPa": [0.19, 3.99, 4.35], "longitudinal_sound_speed_km_per_s": 4.5, "transverse_sound_speed_km_per_s": 1.88, "mean_sound_speed_km_per_s": 2.12, "debye_temperature_K": 238, "minimum_lattice_thermal_conductivity_W_per_m_K": 0.65}, "ground_state": {"method": "r²SCAN", "program": "dft", "energy_above_hull_meV_per_atom": 2, "magnetic_order": "none"}, "notes_on_the_results": {"notes": ["The crystal is so anisotropic that its polycrystal's shear modulus, and what follows from that, is only a rough guide.", "The remaining notes are on the crystal's structure and ground state.", "In r²SCAN, a gap as narrow as this crystal's is often half the real one, or less."]}, "run_times": {"this_property": ["r²SCAN relaxation in a fixed cell for the elastic constants, 6 runs (8 atoms, 2,156 k-points): from 25 s to 36 s (both of those: 3 steps) on 16 vCPUs (AMD EPYC), summing to 2.9 min."]}}